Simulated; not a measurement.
{"formula": "Sr2CoO2Br2", "space_group": "I4/mmm", "property": "altermagnetism and spin splitting", "method": {"name": "r²SCAN+U+rVV10 (U = 2.3 eV on Co)", "program": "dft", "known_error": "Its classing of a given order agreed with a second analysis for all 137 antiferromagnets in our tests, so it is as sure as the calculated order and structure."}, "notes": ["In the calculated order, spins are opposed in all of the Co–Co pairs at 4.07 Å and in none at 5.76 Å. The real crystal's pattern can be another.", "The remaining notes are on the crystal's structure and ground state.", "In our tests on oxides, the gap in r²SCAN with a U missed measured ones by 0.5 eV on average, and was about as often too wide as too narrow.", "r²SCAN+U+rVV10 can choose the wrong magnetic order, or give one to a crystal that really has none."], "caution": "The crystal's structure or ground state is in some doubt; see the notes after the results.", "values": {"is_altermagnet": false, "largest_spin_moment_within_a_sphere_μB": 2.48}, "structure": {"cell": {"a": 4.075, "c": 16.321}, "sites": [["Sr", "4e", 0, 0, 0.401], ["Co", "2a", 0, 0, 0], ["O", "4c", 0, 0.5, 0], ["Br", "4e", 0, 0, 0.1777]], "relaxed_in": "r²SCAN+U+rVV10 (U = 2.3 eV on Co)", "starting_structure": "a calculated one from the Materials Project"}, "ground_state": {"method": "r²SCAN+U+rVV10", "program": "dft", "energy_above_hull_meV_per_atom": 0, "magnetic_order": "antiferromagnetic"}, "notes_on_the_results": {"notes": ["It isn't an altermagnet, since a translation takes one spin's atoms to the other's, which makes the two spins' bands the same at every k-point. None of the orders that were searched is one.", "The remaining notes are on the crystal's structure and ground state.", "The crystal's strongest bonds, judged by their lengths, formed layers before its relaxation, and now form a three-dimensional network."]}}